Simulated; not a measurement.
{"formula": "Ti2VCuN", "space_group": "P4/mmm", "property": "relaxed structure and formation energy", "method": {"name": "r²SCAN", "program": "dft", "known_error": "On magnetic metals in our tests, it missed measured formation enthalpies by 0.08 eV per atom and volumes by 2% on average. Its competing phases and elements may have used any of our builds. Put on one zero, their energies agreed within 0.13 meV per atom in nine of ten, but about one magnetic run in fifty ended in another state."}, "notes": ["A learned potential took the relaxation's first steps, and DFT finished it. No distortion of lower symmetry was looked for, except any that an order of spins or orbitals brings, so the crystal may be unstable against one.", "The hull is built from a list of measured and predicted phases of these elements, in the same method. Most of those were relaxed by a learned potential and then loosely by DFT, which in a few left the potential's cell as it was.", "In our tests the cohesive energies of 22 transition metals missed by 0.4 eV per atom on average, and a compound carries its elements' errors in proportion.", "The states at the Fermi level are averaged over about 0.1 eV.", "The formation energy is relative to ω-Ti (lower in r²SCAN than its usual form), bcc V, fcc Cu and N₂ molecules.", "Our list of phases has no other structure of this formula, so none was compared.", "r²SCAN can give a metal moments that are too large, or that the real one lacks, and can choose the wrong order."], "structure": {"cell": {"a": 4.073, "c": 3.896}, "sites": [["Ti", "2e", 0, 0.5, 0.5], ["V", "1a", 0, 0, 0], ["Cu", "1c", 0.5, 0.5, 0], ["N", "1b", 0, 0, 0.5]], "relaxed_in": "r²SCAN", "before_relaxation": {"source": "a calculated one from the Alexandria database", "space_group": "P4/mmm", "cell": {"a": 4.112, "c": 3.847}, "sites": [["Ti", "2e", 0, 0.5, 0.5], ["V", "1a", 0, 0, 0], ["Cu", "1c", 0.5, 0.5, 0], ["N", "1b", 0, 0, 0.5]]}}, "values": {"formation_energy_eV_per_atom": -0.816, "energy_above_hull_meV_per_atom": 65, "cohesive_energy_eV_per_atom": 5.36, "band_gap_eV": 0.0, "states_at_fermi_level_per_eV_per_atom": 0.52, "unenhanced_sommerfeld_coefficient_mJ_per_K2_per_mol_of_atoms": 1.22, "density_g_per_cm3": 5.76, "volume_Å3_per_atom": 12.93, "magnetic_order": "antiferromagnetic", "kind_of_order_is_decided_in_this_method": true, "net_moment_μB_per_formula_unit": 0.0, "dimensions_of_bonding": 3, "is_polar": false, "nearest_neighbours_Å": {"V–N": 1.95, "Ti–N": 2.04, "Ti–Cu": 2.82}, "neighbours": {"Ti": "2 N at 2.04 Å (180° apart), 4 V at 2.82 Å, 4 Cu at 2.82 Å and 4 Ti at 2.88 Å", "V": "2 N at 1.95 Å (180° apart), 8 Ti at 2.82 Å and 4 Cu at 2.88 Å", "Cu": "8 Ti at 2.82 Å and 4 V at 2.88 Å [cuboctahedron]", "N": "2 V at 1.95 Å and 4 Ti at 2.04 Å [NV₂Ti₄ octahedron]"}, "shortest_distances_of_other_pairs_Å": {"V–V": 3.9, "Cu–Cu": 3.9}, "lowest_mixture_of_other_formulas": [{"formula": "Ti2N", "space_group": "P4_2/mnm", "share_of_atoms": 0.45, "formation_energy_eV_per_atom": -1.458, "structure_is_from": "the Materials Project"}, {"formula": "TiCu4", "space_group": "Pnma", "share_of_atoms": 0.25, "formation_energy_eV_per_atom": -0.091, "structure_is_from": "the Materials Project"}, {"formula": "TiVN", "space_group": "P4/nmm", "share_of_atoms": 0.15, "formation_energy_eV_per_atom": -1.349, "structure_is_from": "our own calculations"}, {"formula": "V", "share_of_atoms": 0.15}], "energy_above_that_mixture_meV_per_atom": 65}, "run_times": {"relaxation_and_ground_state": ["The learned potential PET-OMat, first guess at the structure, which DFT may not use (5 atoms): 8 s on 4 vCPUs (Intel Xeon).", "r²SCAN single point, 15 runs: from 6 s (5 atoms, 490 k-points, light settings) to 41 s (10 atoms, 648 k-points, spin-polarised) on 4 vCPUs (Intel Xeon), summing to 3.7 min.", "r²SCAN single point, 2 runs (20 atoms, spin-polarised): 19 s (180 k-points, light settings) and 28 s (324 k-points) on 16 vCPUs.", "r²SCAN relaxation (5 atoms, 588 k-points, spin-polarised, 6 steps): 20 s on 4 vCPUs (Intel Xeon).", "r²SCAN relaxation, 2 runs (spin-polarised): 12 s (10 atoms, 294 k-points, 5 steps) and 42 s (20 atoms, 168 k-points, 6 steps) on 16 vCPUs (Intel Xeon).", "r²SCAN single point with band energies (10 atoms, 648 k-points, bands at 160 k-points, spin-polarised): 18 s on 16 vCPUs (Intel Xeon).", "Together these used 48 vCPU-minutes."]}}